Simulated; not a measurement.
{"formula": "Mn3Ru", "space_group": "Cmcm", "property": "magnetic moments under pressure", "method": {"name": "r²SCAN, from cells of slightly less and more volume with the shape and atoms relaxed, at 0 K", "program": "dft", "known_error": "In our tests of r²SCAN on three strongly magnetic metals, the net moment's fall with pressure was within 12% of the measured one in two of them, but three times too small in YFe₂, and in 29 crystals whose d ln m/d ln V was 1 or more, another meta-GGA found no magnetic order in half, and typically differed by a factor of two in the rest."}, "notes": ["r²SCAN can give V, Cr or Mn moments that are too large, or that the real metal lacks, and may then make it far too soft. In one test, on ten metals in which a third or more of the atoms were of those elements and had at least 1 μB, three bulk moduli were 24 to 43% below the measured ones, and the rest within 18%.", "The remaining notes are on the crystal's structure and ground state.", "r²SCAN can give a metal moments that are too large, or that the real one lacks, and can choose the wrong order.", "r²SCAN's large moments on Mn made several metals' volumes over 5% too large in our tests."], "caution": "The crystal's structure or ground state is in some doubt; see the notes after the results.", "values": {"log_moment_slope_with_log_volume": 0.73, "hydrostatic_bulk_modulus_GPa": 125}, "structure": {"cell": {"a": 5.679, "b": 8.98, "c": 4.354}, "sites": [["Mn", "4c", 0, 0.1618, 0.25], ["Mn", "8g", 0.2438, 0.8989, 0.25], ["Ru", "4c", 0, 0.6404, 0.25]], "relaxed_in": "r²SCAN", "starting_structure": "a calculated one, made by putting other elements into a structure from the Materials Project or the Crystallography Open Database and relaxing it with the learned potential PET-OMat"}, "ground_state": {"method": "r²SCAN", "program": "dft", "energy_above_hull_meV_per_atom": 19, "magnetic_order": "ferrimagnetic"}, "notes_on_the_results": {"notes": ["With 2% less and more volume (steps of 0.02 in ln V), and the shape and atoms relaxed, in the same magnetic order, the pressure changes by +2.62 and −2.40 GPa, which is a bulk modulus of 125 GPa. Each 1% of volume changes a by 0.30%, b by 0.37% and c by 0.33%.", "The integral of the spin density's size, which is 2.99 μB per atom, changes by −1.48% when squeezed and by +1.42% when stretched, so d ln m/d ln V is 0.73. The net moment changes by −0.033 and +0.033 μB per formula unit.", "The remaining notes are on the crystal's structure and ground state.", "The crystal's relaxation began in space group P6_3/mmc with 8 atoms in the primitive cell, and didn't keep that symmetry.", "The crystal lies 19 meV per atom above another structure of this formula, one from our own calculations in space group P4/mmm.", "A non-collinear magnetic order, of which none was calculated, is likely to be lower."]}, "run_times": {"this_property": ["r²SCAN relaxation in a fixed cell, 6 runs (8 atoms, 768 k-points, spin-polarised): from 16 s (1 step) to 31 s (3 steps) on 16 vCPUs (AMD EPYC), summing to 2.4 min."]}}